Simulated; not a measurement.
{"material": "Mn₅Ge₃ on CdSe(0001)", "family": "semiconductors under one contact", "design": {"semiconductor": "CdSe", "face": "(0001)", "contact": "Mn5Ge3"}, "method": "Our DFT code. The contact is strained by up to 7% to fit the semiconductor's face, in up to eight orientations. For each, the learned potential PET-MAD searches where the two crystals end and how their outer atoms lie. Cells are ranked by its interface energy plus its energy for straining 1 nm of the contact. The lowest four, of those within 0.4 J/m² of the lowest, are relaxed in r²SCAN with PAW at 480 eV. Each alternates semiconductor and contact, with no vacuum and two interfaces, which are searched separately. Unless the face is polar, its barrier is the mean of the two. The electrostatic potential in the semiconductor's middle places the bulk's HSE06 band edges against r²SCAN's Fermi level, and the result is the mean over the cells. A cell's k-mesh is shifted to leave out the zone's centre and its other high-symmetry points, so that r²SCAN's narrow gap holds the Fermi level back less. VASP supplied the edges' small steps from the k-mesh to the true extrema, and the valence edge's rise by spin–orbit coupling.", "check_against_measurements": {"summary": "The calculated electron barriers were compared with 84 published values, for cleanly laid metals and a few silicides on 16 semiconductors, and their difference between two semiconductors under one contact was 0.42 eV off (root mean square), or 0.38 eV without two partly finished cases. Diamond, SiC, GaN and ZnO were then set aside, as their barriers had been 0.6 to 1.2 eV off in separate checks of changing the contact, and on the other eleven it was 0.30 eV off, against 0.58 eV for predicting none, with barriers that were 0.16 eV too low on average, and nearly 0.4 eV on ZnS, ZnTe and CdTe. The difference between two contacts on one III–V crystal was worse than predicting none, and so was that between two nitrides or other such compounds on Si or Ge. On Ge, counting a later comparison, six of the seven contacts that were calculated under 0.35 eV measure 0.49 to 0.60. The ordered alloys, InAs, GaSb, AlSb, AlP, BP, BAs, BeTe, CdSe, the polar faces of CdS, compound contacts on any of these but Si and Ge, hole barriers, interface energies and the effect of changing the face are unchecked.", "properties": {"electron barrier": {"bar": "missed, with an error in a change of 0.42 eV, against a bar of 0.40 and 1.50 for predicting no change, once two partly finished cases are counted", "least_change_taken_as_resolved": "0.45 eV"}}, "failed": {"a barrier's change between two contacts on one III–V crystal": "an error in a change of 0.22 eV, against a bar of 0.40 and 0.17 for predicting no change", "a barrier's change between two nitrides or other such compounds on Si or Ge": "an error in a change of 0.36 eV, against a bar of 0.40 and 0.26 for predicting no change"}}, "no_result": "1 of its 1 cells gave no result, as their electrons didn't reach self-consistency, their distances or energies were impossible, or their runs were lost.", "run_times": ["structure search with the learned potential PET-MAD (88 atoms): 569 s on 16 vCPUs (AMD EPYC)."]}